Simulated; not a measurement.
{"formula": "NbVGeC", "space_group": "P-3m1", "property": "relaxed structure and formation energy", "method": {"name": "r²SCAN", "program": "dft", "known_error": "On alloys and other crystals with few anions or none in our tests, it missed measured formation enthalpies by 0.05 eV per atom and volumes by 1.5% on average. Its competing phases and elements may have used any of our builds. Put on one zero, their energies agreed within 0.13 meV per atom in nine of ten, but about one magnetic run in fifty ended in another state."}, "notes": ["A learned potential took the relaxation's first steps, and DFT finished it. No distortion of lower symmetry was looked for, except any that an order of spins or orbitals brings, so the crystal may be unstable against one.", "The hull is built from a list of measured and predicted phases of these elements, in the same method. Most of those were relaxed by a learned potential and then loosely by DFT, which in a few left the potential's cell as it was.", "In our tests the cohesive energies of 22 transition metals missed by 0.4 eV per atom on average, and a compound carries its elements' errors in proportion.", "The states at the Fermi level are averaged over about 0.1 eV.", "A label such as C1 counts that element's sites, in the structure's order.", "The formation energy is relative to bcc Nb, bcc V, diamond Ge and graphite.", "Our list of phases has no other structure of this formula, so none was compared."], "values": {"formation_energy_eV_per_atom": -0.531, "energy_above_hull_meV_per_atom": 41, "cohesive_energy_eV_per_atom": 6.18, "band_gap_eV": 0.0, "states_at_fermi_level_per_eV_per_atom": 0.5, "unenhanced_sommerfeld_coefficient_mJ_per_K2_per_mol_of_atoms": 1.18, "density_g_per_cm3": 7.25, "volume_Å3_per_atom": 13.09, "magnetic_order": "none", "dimensions_of_bonding": 3, "is_polar": false, "nearest_neighbours_Å": {"V–C": 2.07, "Nb–C": 2.18, "V–Ge": 2.6}, "neighbours": {"Nb": "3 C at 2.18 Å, 3 Ge at 2.74 Å and 9 Nb (3 at 3.03 and 6 at 3.14 Å)", "V": "3 C at 2.07 Å, 3 Ge at 2.60 Å and 9 V (3 at 2.72 and 6 at 3.14 Å)", "Ge": "3 V at 2.60 Å and 3 Nb at 2.74 Å", "C1": "6 Nb at 2.18 Å [CNb₆ octahedron]", "C2": "6 V at 2.07 Å [CV₆ octahedron, angles 82 to 98°]"}, "shortest_distances_of_other_pairs_Å": {"Ge–Ge": 3.14, "Nb–V": 3.92}, "lowest_mixture_of_other_formulas": [{"formula": "Nb5Ge3C", "space_group": "P6_3/mcm", "share_of_atoms": 0.45, "formation_energy_eV_per_atom": -0.606, "structure_is_from": "OQMD"}, {"formula": "V6C5", "space_group": "P3_112", "share_of_atoms": 0.412, "formation_energy_eV_per_atom": -0.662, "structure_is_from": "the Materials Project"}, {"formula": "Ge", "share_of_atoms": 0.087}, {"formula": "V2GeC", "space_group": "P6_3/mmc", "share_of_atoms": 0.05, "formation_energy_eV_per_atom": -0.536, "structure_is_from": "the Materials Project"}], "energy_above_that_mixture_meV_per_atom": 41}, "structure": {"cell": {"a": 3.136, "c": 12.293}, "sites": [["Nb", "2d", "1/3", "2/3", 0.0986], ["V", "2d", "1/3", "2/3", 0.4177], ["Ge", "2d", "1/3", "2/3", 0.7344], ["C", "1a", 0, 0, 0], ["C", "1b", 0, 0, 0.5]], "relaxed_in": "r²SCAN", "before_relaxation": {"source": "a calculated one, made by putting other elements into a structure from the Materials Project or the Crystallography Open Database and relaxing it with the learned potential PET-OMat", "space_group": "P-3m1", "cell": {"a": 3.129, "c": 12.5}, "sites": [["Nb", "2d", "1/3", "2/3", 0.0991], ["V", "2d", "1/3", "2/3", 0.4172], ["Ge", "2d", "1/3", "2/3", 0.7342], ["C", "1a", 0, 0, 0], ["C", "1b", 0, 0, 0.5]]}}, "notes_on_the_results": {"notes": ["Through its 3 C, Nb shares edges with 3 Nb, and corners with 9 Nb (Nb–C–Nb 92 to 180°). Through its 3 C, V shares edges with 3 V, and corners with 9 V (V–C–V 98 to 180°). That count leaves out Ge.", "No lower state came from starting with parallel or opposed spins."]}, "run_times": {"relaxation_and_ground_state": ["r²SCAN single point, 11 runs: from 4 s (8 atoms, 432 k-points, light settings) to 67 s (16 atoms, 216 k-points, spin-polarised, light settings) on 4 vCPUs, summing to 2.8 min.", "r²SCAN single point, 2 runs (16 atoms, spin-polarised, light settings): 6 s (225 k-points) and 38 s (288 k-points) on 16 vCPUs.", "r²SCAN relaxation (8 atoms, 432 k-points, 6 steps): 21 s on 4 vCPUs (Intel Xeon 6975P-C).", "r²SCAN single point with band energies (8 atoms, 588 k-points, bands at 230 k-points): 16 s on 4 vCPUs (AMD EPYC 9R45).", "Together these used 25 vCPU-minutes."]}}